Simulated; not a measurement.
{"formula": "C3H7FeN2O2S", "space_group": "P-1", "property": "effective masses", "method": {"name": "r²SCAN+rVV10 without spin–orbit coupling or phonons, as the bare bands' conductivity masses, averaged over each edge's carriers at 300 K", "program": "The DFT code and BoltzTraP2 26.3.1"}, "notes": ["A carrier's mass is the harmonic mean over directions.", "The distance to the next band is the least at one k-point, among the states within 0.1 eV of the edge.", "The moments are held in their order, which a real crystal may have lost at 300 K. Another order, even of nearly the same energy, can halve or double a heavy mass.", "Values are capped at 50 mₑ. A heavier mass is only rough, and the interpolation's noise can make it far too light.", "Coordinates of k are in the reciprocal axes of the conventional cell.", "The remaining notes are on the crystal's structure and ground state.", "Without a U, the gap in r²SCAN+rVV10 of a compound with moments on an open d shell can be several times too narrow.", "r²SCAN+rVV10 can choose the wrong magnetic order, or give one to a crystal that really has none."], "caution": "Some of these results are doubtful; see the notes after them.", "values": {"electron_mass_mₑ": "over 50", "electron_masses_by_direction_mₑ": {"at 3° from [1−10]": 32, "at 23° from [110]": "over 50", "at 2° from the normal to the ab plane": "over 50"}, "electron_density_of_states_mass_mₑ": 22, "effective_density_of_conduction_states_at_300_K_per_cm3": 2.5e+21, "conduction_bottom_at": "zone-boundary point k = (0, 0.5, 0.5)", "distance_to_the_next_conduction_band_of_its_spin_eV": 0.3, "hole_mass_mₑ": 4.8, "hole_masses_by_direction_mₑ": {"at 3° from a": 1.8, "at 13° from b": 23, "at 7° from the normal to the ab plane": "over 50"}, "hole_density_of_states_mass_mₑ": 6.9, "effective_density_of_valence_states_at_300_K_per_cm3": 4.5e+20, "valence_top_at": "zone-boundary point k = (0.5, 0, 0.5)", "distance_to_the_next_valence_band_of_its_spin_eV": 0.38}, "structure": {"cell": {"a": 4.909, "b": 7.698, "c": 9.267, "alpha": 78.15, "beta": 81.43, "gamma": 80.96}, "sites": [["Fe", "2i", 0.0017, 0.1241, 0.3775], ["C", "2i", -0.0034, 0.251, 0.8442], ["C", "2i", 0.0589, 0.719, 0.3166], ["C", "2i", 0.2032, 0.6201, 0.0729], ["O", "2i", 0.4057, 0.5782, 0.6664], ["O", "2i", 0.4171, 0.1054, 0.1369], ["N", "2i", 0.2497, 0.708, 0.6387], ["N", "2i", 0.2568, 0.1054, 0.2431], ["H", "2i", 0.0266, 0.8874, 0.1027], ["H", "2i", 0.0263, 0.5834, 0.3738], ["H", "2i", 0.1697, 0.6434, 0.9564], ["H", "2i", 0.1776, 0.4811, 0.122], ["H", "2i", 0.2121, 0.2684, 0.8485], ["H", "2i", 0.271, 0.738, 0.3253], ["H", "2i", 0.4183, 0.6369, 0.0767], ["S", "2i", 0.182, 0.1291, 0.5813]], "relaxed_in": "r²SCAN+rVV10", "starting_structure": "a measured one from the Crystallography Open Database"}, "ground_state": {"method": "r²SCAN+rVV10", "program": "dft", "energy_above_hull_meV_per_atom": 386, "magnetic_order": "antiferromagnetic"}, "notes_on_the_results": {"notes": ["Electrons, whose edge lies at the zone-boundary point k = (0, 0.5, 0.5): 31.9 mₑ at 3° from [1−10], 290 at 23° from [110] and 820 at 2° from the normal to the ab plane, with a harmonic mean of 83. Their density-of-states mass, with all bands and valleys, is 21.6 mₑ. At the edge's own wavevector, the next band of its spin lies 0.44 eV higher. Among the states within 0.1 eV of the edge, that vertical distance falls to about 0.30 eV.", "Holes, whose edge lies at the zone-boundary point k = (0.5, 0, 0.5): 1.75 mₑ at 3° from a, 22.9 at 13° from b and 74 at 7° from the normal to the ab plane, with a harmonic mean of 4.78. Their density-of-states mass, with all bands and valleys, is 6.90 mₑ. At the edge's own wavevector, the next band of its spin lies 0.47 eV lower. Among the states within 0.1 eV of the edge, that vertical distance falls to about 0.38 eV.", "HSE06 puts the conduction bottom at zone-boundary point k = (0, 0, 0.5), so the electrons' masses may differ from these.", "The gap of these bands, 1.84 eV, is well under HSE06's, 3.28, but HSE06 can overstate the gaps of such compounds, so either may be the nearer.", "The remaining notes are on the crystal's structure and ground state.", "Its volume ends 6% smaller than in the measured structure from which it began. The calculation leaves out thermal and zero-point expansion."], "on_the_method": {"known_error": "We have no test on magnets or on crystals of molecules or on bands as narrow as its electrons' and holes', whose masses depend strongly on the functional, and whose real carriers often hop as small polarons."}}, "run_times": {"this_property": ["r²SCAN+rVV10 single point with band energies, 4 runs (32 atoms, 112 k-points, spin-polarised): from 65 s (bands at 86 k-points) to 97 s (bands at 320 k-points) on 16 vCPUs (AMD EPYC), summing to 5.8 min.", "BoltzTraP2, band interpolation and Boltzmann transport (32 atoms, 8 bands, 340 irreducible k-points): 5 s on 4 vCPUs (AMD EPYC).", "Together these used 92 vCPU-minutes."]}}